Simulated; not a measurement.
{"reaction": "[GeF₃]⁻ + F⁻ ⇌ [GeF₄]²⁻", "what": "Binding of F⁻, to give Ge(II) with 4 × fluoride, at a net charge of −2", "ligand": {"name": "fluoride", "as_a_neutral_molecule": "HF", "SMILES_without_its_movable_protons,_and_with_its_donors_numbered": "[F-:1]"}, "about": "An equilibrium in water at 25 °C and infinite dilution, of the sort that decides what wet etches, cleans and polishes dissolve and keep in solution. A complex here has one central atom, and is given in its lowest form found, with whatever number of bound waters that has. Ions and ligands are crossed to fill series, so many of these species would really precipitate, polymerise or react further, or form too slowly to be seen, and none of that is considered.", "series": ["Binding of F⁻, to give M(II) with 4 × fluoride, at a net charge of −2", "Binding of L, with a charge of −1, to give Ge(II) with 4 × L, at a net charge of −2", "Binding of F⁻, to give Ge(II) with n × fluoride, at a net charge of +2 − n"], "method": {"solvent": "There are two models of the water, both inside a continuum. The fuller one gives each solute 12 explicit outer waters, beyond any that are bound to its centre. The other has no outer waters. The continuum has no hydrogen bonds, and hydrates small or highly charged ions too weakly, so without outer waters a reaction that neutralises charge is often too favourable by many powers of ten.", "structures": "The learned potential OrbMol-v2, with a cheap continuum and corrections from DFT, searched the number of bound waters, the donors, the protons' places, the shape and the conformation. The lowest forms were then relaxed in B3LYP-D4 by PySCF, in C-PCM water with SMD's radii, with def2-SVP on H to F, def2-TZVP on heavier atoms (less the main groups' f functions), and diffuse functions on N, chalcogens and halogens. They were ranked by their free energy in ωB97M-V, the main method, less 8 kJ/mol for each bound water, which is our estimate of its gain from outer waters. The lowest was given outer waters, as were any close second and any likely form with one or two more bound waters, which may last only among outer ones. The lowest of those was then taken, by that method and the potential's vibrations, or by DFT's own where those were in doubt. It's used in every method. The model with no outer waters uses the form from which that cluster was begun, which needn't be its own lowest. Except under its clusters, a species is described below as it is with no outer waters.", "outer_waters": "The learned potential searched about 250 arrangements of the outer waters on that form, and B3LYP-D4 relaxed the whole of the likeliest cluster in which the solute keeps its protons and ligands. Its vibrations are from one-sided differences of DFT's forces, less the potential's estimate of their anharmonic error. A solute X has the chemical potential of X(H₂O)₁₂, less that of (H₂O)₁₂ at a twelfth of the liquid's concentration. One minimum so stands for the liquid's many arrangements. Bound waters may come off as it relaxes, which leaves more than 12 outer ones, and those further ones are subtracted at water's own chemical potential. The solute's conformation isn't searched again among the waters, so it may keep an inner hydrogen bond that they would really open. A free ligand, or an ion with only water's ligands, usually has the mean of two or three independent searches. Any CCSD(T) value with outer waters is ωB97M-V's, plus what CCSD(T) changes in the reaction without them, in which each proton is for this counted as H₃O⁺ less H₂O. There is none if a species has another form among the waters.", "free_energies": "All methods share the terms for nuclear motion: a rigid rotor with B3LYP-D4's unscaled harmonic vibrations, from differences of its forces, with Grimme's free-rotor entropy for modes under about 100 cm⁻¹. Small imaginary wavenumbers, which waters' nearly free turns often give, count as real. The terms include the spin's multiplicity and the symmetry number, which for a complex and its clusters is that of its donors on the nearest ideal polyhedron, halved if it's chiral and its ligand isn't. A linear complex has the whole molecule's, if that is larger. Other forms, conformers and orbital degeneracy aren't counted. Solutes are at 1 mol/L, and water is the pure liquid.", "energies": "Final energies are single points by PySCF, in the def2-TZVPD basis with density fitting, in SMD's continuum of water at 25 °C, with SMD18's radii for Br and I and at least 2 Å for each metal. Elements past Kr have def2's scalar-relativistic core potentials, and there is no other relativity, no spin–orbit coupling and no counterpoise correction. The second continuum is C-PCM, with 1.2 times the van der Waals radii (1.32 Å for H, and at least 2.4 Å for metals) and no surface tensions. The values in a vacuum are on the same structures. There most ions with two or more negative charges don't bind their last electrons, which only the basis holds in. CCSD(T) is a composite estimate of its basis limit in a vacuum, with ωB97M-V's solvation energy added: Hartree–Fock in quadruple zeta, MP2's correlation extrapolated from triple and quadruple zeta (both by PySCF), and Psi4's DLPNO-CCSD(T) less its local MP2 in triple zeta, with its normal cut-offs, but for a tight one on pairs and looser ones on triples. The bases are jun-cc-pV(n+d)Z for H, B to F and Al to Cl, cc-pwCVnZ for the d block, and aug-cc-pwCVnZ less its highest diffuse shell for the heavier p block, with core potentials from Cu on. The d block's outer cores and the heavier p block's d shells are correlated, and other cores are frozen. On 14 small reactions of ours, the local approximation was 0.014 eV (0.6% of their mean size) from canonical CCSD(T) on average, and at most 0.04 eV (3%), and bound every complex a little too weakly.", "water": "With outer waters, a water molecule's chemical potential is the step from (H₂O)₁₂ to (H₂O)₁₃, by the means of about 16 searches of each. Without them, it's that of one molecule in the continuum, at 55.34 mol/L.", "properties": "Charges, spins and Wiberg's bond orders are of ωB97M-V's orbitals in SMD, in intrinsic atomic orbitals that are built on the free atoms' Hartree–Fock orbitals. The frontier levels are that calculation's too, where the lowest empty one is often a diffuse state, and the dipole is about the centre of mass.", "tests": "Of 464 species that were searched again with twice the starts, 13 came out over 14 kJ/mol lower with outer waters, which is 2.5 powers of ten in a constant, and 13 as much higher. The largest fall was 25 kJ/mol. Of 925 searches of outer waters on ions that had several, 1 ended over 25 kJ/mol above their middle one, or the lower of two. Such a stray is left out, but wouldn't be noticed in a complex with a ligand, which nearly always has only one. In 189 reactions with no outer waters, ωB97M-V/def2-QZVPPD was 2.9 kJ/mol from the main method on average (4.2% of their free energies' mean size). In 189 reactions with no outer waters, ωB97M-V by Psi4 was 0.9 kJ/mol from the main method on average (1.3% of their free energies' mean size).", "runs": "The runs below include those on rival forms, whose warnings needn't apply to the forms that are used."}, "results": [{"model": "with 12 outer waters", "equation": "[GeF₃]⁻ + F⁻ ⇌ [GeF₄]²⁻", "known_error": "Against 553 binding constants that were measured, or follow from measured constants, ωB97M-V's values with 12 outer waters were 2.5 powers of ten off on average (50% of their mean size), with a mean error of +1.8. The other methods' average misses were: PBE0-D3(BJ) 3.3, r²SCAN-D4 2.9, CCSD(T) 2.5 (on 131). Between like-charged cases that differ only in the ion or the ligand, the 2741 changes were off by 67% of their measured mean size, and 92% of the 1754 of a power of ten or more had the right sign. Within one oxidation state, the 2708 changes were off by 67% of their measured mean size, and 92% of the 1736 of a power of ten or more had the right sign. The check of ωB97M-V, whose marks were 2 powers of ten, 50% and 85%, was missed. For the 270 with a ligand that we class, like this one, as binding by one donor, the mean error was +0.3, with a standard deviation of 1.9. For the 12 with this case's charges, the mean error was −0.8, with a standard deviation of 2.0. For the 44 with this ligand, the mean error was +0.1, with a standard deviation of 1.5. Too few have this ion to give an error for those.", "scatter": "Independent searches of one solute's outer waters scatter by about 6 kJ/mol, which here is a standard deviation of about 1.5 in the value.", "log₁₀ K of binding": {"ωB97M-V": -5.0, "PBE0-D3(BJ)": -6.0, "r²SCAN-D4": -4.8, "CCSD(T)": -6.3}, "agreement": "The 4 methods agree in sign, and span 1.5, or 30% of ωB97M-V's value. They share the structures and the model of the water, whose errors aren't in that spread."}, {"model": "with no outer waters", "equation": "[GeF₃]⁻ + F⁻ ⇌ [GeF₄]²⁻", "known_error": "Against 553 binding constants that were measured, or follow from measured constants, ωB97M-V's values with no outer waters were 9.3 powers of ten off on average (185% of their mean size), with a mean error of +9.3. The other methods' average misses were: PBE0-D3(BJ) 10.0, r²SCAN-D4 10.1, LC-ωPBE-D3(BJ) 10.4, CCSD(T) 9.1 (on 188). Between like-charged cases that differ only in the ion or the ligand, the 2741 changes were off by 121% of their measured mean size, and 93% of the 1754 of a power of ten or more had the right sign. Within one oxidation state, the 2708 changes were off by 120% of their measured mean size, and 93% of the 1736 of a power of ten or more had the right sign. The check of ωB97M-V, whose marks were 2 powers of ten, 50% and 85%, was missed. For the 270 with a ligand that we class, like this one, as binding by one donor, the mean error was +6.9, with a standard deviation of 5.1. For the 12 with this case's charges, the mean error was +3.5, with a standard deviation of 5.4. For the 44 with this ligand, the mean error was +14.4, with a standard deviation of 3.7. Too few have this ion to give an error for those.", "log₁₀ K of binding": {"ωB97M-V": -2.7, "PBE0-D3(BJ)": -3.1, "r²SCAN-D4": -1.8, "LC-ωPBE-D3(BJ)": -4.2, "CCSD(T)": -4.1}, "agreement": "The 5 methods agree in sign, and span 2.4, or 89% of ωB97M-V's value. They share the structures and the model of the water, whose errors aren't in that spread.", "in_another_continuum": {"ωB97M-V in C-PCM": -3.9}}], "free_energy's_parts_kJ_per_mol": {"ωB97M-V energy in a vacuum": 286.7, "ωB97M-V SMD solvation": -293.2, "B3LYP-D4 nuclear motion, with spin and symmetry": 22.0, "total with no outer waters": 15.5, "ωB97M-V change to the model with outer waters": 12.8, "total with 12 outer waters": 28.3}, "species": [{"species": "[GeF₃]⁻", "spin": "singlet", "coordination_number": 3, "shape": "trigonal pyramidal", "bonds_to_the_centre": [{"donor": "F", "B3LYP-D4_lengths_Å": [1.873, 1.874, 1.874], "ωB97M-V_bond_orders": [0.57, 0.57, 0.57]}], "ωB97M-V_charges_e": {"Ge": 0.96, "F, on average": -0.65}, "ωB97M-V_levels_eV": {"highest filled": -9.183, "lowest empty": 1.457}, "ωB97M-V_dipole_D": 4.05, "ωB97M-V_SMD_solvation_energy_kJ_per_mol": -241.1, "CCSD_T1_diagnostic": 0.0157, "B3LYP-D4_zero_point_energy_kJ_per_mol": 12.3, "B3LYP-D4_symmetric_stretch_of_the_bonds_to_the_centre_cm⁻¹": 506, "symmetry_number": 3, "searched": {"relaxations by the learned potential": 176, "constitutions ranked by DFT": 3, "forms that DFT began to relax": 7}, "its_clusters_with_outer_waters": [{"hydrogen_bonds_given_to_the_outer_waters": 0, "hydrogen_bonds_taken_from_them": 5, "ωB97M-V_charge_on_them_e": -0.25, "B3LYP-D4_bonds_to_the_centre_Å": {"F": [1.876, 1.894, 1.898]}, "ωB97M-V_chemical_potential_less_that_with_no_outer_waters_kJ_per_mol": 6.6}]}, {"species": "F⁻", "spin": "singlet", "ωB97M-V_most_negative_donor's_charge_e": -1.0, "ωB97M-V_levels_eV": {"highest filled": -10.196, "lowest empty": 3.901}, "ωB97M-V_dipole_D": 0.0, "ωB97M-V_SMD_solvation_energy_kJ_per_mol": -358.7, "CCSD_T1_diagnostic": 0.0207, "B3LYP-D4_zero_point_energy_kJ_per_mol": 0.0, "symmetry_number": 1, "its_clusters_with_outer_waters": [{"hydrogen_bonds_given_to_the_outer_waters": 0, "hydrogen_bonds_taken_from_them": 5, "ωB97M-V_charge_on_them_e": -0.36, "ωB97M-V_chemical_potential_less_that_with_no_outer_waters_kJ_per_mol": -73.5}, {"hydrogen_bonds_given_to_the_outer_waters": 0, "hydrogen_bonds_taken_from_them": 4, "ωB97M-V_charge_on_them_e": -0.35, "ωB97M-V_chemical_potential_less_that_with_no_outer_waters_kJ_per_mol": -68.4}, {"hydrogen_bonds_given_to_the_outer_waters": 0, "hydrogen_bonds_taken_from_them": 4, "ωB97M-V_charge_on_them_e": -0.33, "ωB97M-V_chemical_potential_less_that_with_no_outer_waters_kJ_per_mol": -70.5}]}, {"species": "[GeF₄]²⁻", "spin": "singlet", "coordination_number": 4, "shape": "seesaw", "bonds_to_the_centre": [{"donor": "F", "B3LYP-D4_lengths_Å": [1.898, 1.898, 2.099, 2.109], "ωB97M-V_bond_orders": [0.54, 0.54, 0.38, 0.37]}], "ωB97M-V_charges_e": {"Ge": 0.88, "F, on average": -0.72}, "ωB97M-V_levels_eV": {"highest filled": -7.994, "lowest empty": 1.519}, "ωB97M-V_dipole_D": 2.84, "ωB97M-V_SMD_solvation_energy_kJ_per_mol": -893.0, "CCSD_T1_diagnostic": 0.0168, "B3LYP-D4_zero_point_energy_kJ_per_mol": 13.6, "symmetry_number": 2, "searched": {"relaxations by the learned potential": 176, "constitutions ranked by DFT": 1, "forms that DFT began to relax": 5}, "B3LYP-D4_harmonic_wavenumbers_cm⁻¹": "124 137 154 226 238 259 268 417 457", "B3LYP-D4_atoms_Å": "Ge 0.000 0.000 0.000; F 0.531 -2.017 0.315; F 1.815 0.245 -0.497; F 0.356 0.226 1.850; F -0.130 2.094 -0.061", "its_clusters_with_outer_waters": [{"hydrogen_bonds_given_to_the_outer_waters": 0, "hydrogen_bonds_taken_from_them": 7, "ωB97M-V_charge_on_them_e": -0.5, "B3LYP-D4_bonds_to_the_centre_Å": {"F": [1.885, 1.91, 1.936, 2.569]}, "ωB97M-V_chemical_potential_less_that_with_no_outer_waters_kJ_per_mol": -51.4}], "the_first_cluster's_B3LYP-D4_atoms_Å": "Ge 0.000 0.000 0.000; F 1.894 -1.568 0.746; F 1.461 1.013 -0.627; F 0.266 0.590 1.797; F -1.115 1.561 -0.260; O 5.598 -0.833 -0.920; H 6.207 -0.865 -0.166; H 5.080 0.005 -0.794; O 4.144 1.456 -0.614; H 3.187 1.251 -0.687; H 4.246 1.711 0.336; O 3.832 -0.805 2.280; H 4.619 -1.231 1.909; H 3.087 -1.058 1.659; O 1.546 -3.745 2.194; H 1.577 -2.923 1.639; H 2.332 -4.246 1.881; O 1.631 2.809 2.529; H 1.546 2.742 3.509; H 1.187 1.992 2.211; O 1.351 2.199 5.231; H 1.106 1.264 5.002; H 2.216 2.133 5.661; O 0.544 -0.276 4.389; H 0.417 -0.064 3.442; H 1.244 -0.975 4.399; O 2.523 -2.208 4.301; H 3.128 -1.696 3.717; H 2.132 -2.860 3.670; O 3.633 -2.804 -0.775; H 4.373 -2.156 -0.835; H 2.933 -2.321 -0.261; O 4.236 1.924 2.107; H 3.342 2.308 2.270; H 4.107 0.955 2.243; O -0.287 3.982 0.727; H -0.588 3.122 0.362; H 0.372 3.731 1.405; O 3.896 -4.834 1.031; H 3.902 -4.100 0.362; H 4.656 -4.655 1.605"}], "run_times": ["a search by a learned potential (OrbMol-v2, with a cheap continuum), with single points and forces by B3LYP-D4 in C-PCM water in PySCF, 2 runs (5 to 7 atoms): 59 to 61 s each on 8 vCPUs (AMD EPYC).", "relaxation of the likeliest forms by B3LYP-D4 in C-PCM water, in PySCF, 3 runs (3 to 7 atoms): 17 to 252 s each on 4 vCPUs (AMD EPYC).", "a search by a learned potential (OrbMol-v2, with a cheap continuum), with single points by B3LYP-D4 in C-PCM water in PySCF (3 atoms): 18 s on 8 vCPUs (AMD EPYC).", "vibrations by B3LYP-D4 in C-PCM water, in PySCF, 3 runs (3 to 5 atoms): 5 to 46 s each on 4 vCPUs (AMD EPYC).", "def2-TZVPD single points in PySCF, in four functionals in SMD water, and in ωB97M-V also in C-PCM and a vacuum, 5 runs (1 to 5 atoms): 8 to 82 s each on 4 vCPUs (AMD EPYC).", "a search for forms with more bound waters by a learned potential (OrbMol-v2, with a cheap continuum), with single points by B3LYP-D4 in C-PCM water in PySCF (7 atoms): 24 s on 8 vCPUs (Intel Xeon).", "a search of outer waters by a learned potential (OrbMol-v2, with a cheap continuum), 5 runs (37 to 41 atoms): 409 to 652 s each on 32 vCPUs (AMD EPYC).", "relaxation with outer waters by B3LYP-D4 in C-PCM water, in PySCF, 5 runs (37 to 41 atoms): 219 to 711 s each on 16 vCPUs (AMD EPYC).", "vibrations with outer waters by B3LYP-D4 in C-PCM water, in PySCF, 5 runs (37 to 41 atoms): 590 to 1,954 s each on 32 vCPUs (AMD EPYC).", "def2-TZVPD single points in PySCF, in three functionals in SMD water, 2 runs (40 to 41 atoms): 505 to 614 s each on 16 vCPUs (Intel Xeon).", "single point by B3LYP-D4 in C-PCM water, in PySCF (1 atoms): 10 s on 4 vCPUs (AMD EPYC).", "def2-TZVPD single points in PySCF, in three functionals in SMD water, 3 runs (37 atoms): 510 to 528 s each on 8 vCPUs (AMD EPYC)."]}